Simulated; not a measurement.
{"formula": "AlSb", "space_group": "F-43m", "property": "a dopant's or impurity's charge states, levels and formation energy", "of": {"defect": "H on Sb's site"}, "series": ["Guests on Sb's site in AlSb (F-43m)", "H on Sb's site in different crystals"], "results": {"r²SCAN+rVV10": {"method": {"name": "r²SCAN+rVV10 supercell at one k-point, searched from several starting structures in PBEsol, corrected for its size, and set against HSE06's band edges, with the energies of the states that are stable or nearly so from a larger supercell of 128 atoms at four k-points", "program": "VASP 6.6.1 for the supercells and the alignment of the band edges, and our DFT code for the host's permittivities, gap in HSE06 and competing phases, with our own scripts for the search, the relaxations and the size correction", "known_error": "As it's run here, against 16 measured levels of s and p elements on a site (12 in Si or Ge), this method was 0.09 eV off on average, or 7% of the gap (34% at worst), where guessing mid-gap is 31% off. That passed our mark. It gave no value for 2 more. The tests of the method as it's run here weren't blind: the calculation, and our rules for which values count, were refined after results on those cases had been seen, though nothing was fitted to them. Formation energies were checked only for 8 interstitial 3d metals in Si, and were 0.43 eV (16%) from measured ones on average, and mostly too low.", "formation_energies": "They are VASP's, all raised by 0.05 eV, which is our DFT code's difference from it on single points at a charge of 0, each with its own elements. That is because VASP's PAW files here are lighter."}, "values": {"host_band_gap_in_HSE06_eV": 1.76, "stable_charges": [2, 0, -1, -2], "transition_levels": [{"charges": "+2/0", "above_valence_band_eV": 0.46, "below_conduction_band_eV": 1.3}, {"charges": "0/-1", "above_valence_band_eV": 0.96, "below_conduction_band_eV": 0.8}, {"charges": "-1/-2", "above_valence_band_eV": 1.03, "below_conduction_band_eV": 0.73}], "formation_energy_with_fermi_level_at_valence_band_top_eV": {"+2": 2.66, "+1": 3.29, "0": 3.57, "-1": 4.54, "-2": 5.56, "-3": 7.52, "-4": 9.42}, "formation_energy_with_fermi_level_in_mid_gap_eV": 3.57, "growth_for_these_energies": {"favours_the_defect": "most", "chemical_potentials_from_elements_at_0_K_eV": {"H": -0.71, "Sb": -0.48}, "in_equilibrium_with": ["elemental Al", "H₂ gas at 1000 K and 1 bar"]}, "unpaired_electrons": {"+2": 0, "0": 0, "-1": 1, "-2": 0}}, "bader_charges": {"method": "Bader's partition of r²SCAN+rVV10's density in our DFT code, on VASP's structures and spins, in units of e. They are usually much smaller than formal charges.", "doubt": "For this defect, or for many in silicon, our DFT code warned of the partition, or left some electrons in basins without a nucleus. So all these charges may be far off.", "by_the_cell's_charge": {"+2": {"guest": -0.75, "atom_that_it_replaces": -1.84, "nearest_neighbours": [{"element": "Al", "count": 1, "mean_charge": 1.99, "in_the_perfect_crystal": 1.84}]}, "0": {"guest": -0.77, "atom_that_it_replaces": -1.84, "nearest_neighbours": [{"element": "Al", "count": 1, "mean_charge": 1.99, "in_the_perfect_crystal": 1.84}]}, "−1": {"guest": -0.83, "atom_that_it_replaces": -1.84, "nearest_neighbours": [{"element": "Al", "count": 1, "mean_charge": 1.94, "in_the_perfect_crystal": 1.84}]}, "−2": {"guest": -0.87, "atom_that_it_replaces": -1.84, "nearest_neighbours": [{"element": "Al", "count": 2, "mean_charge": 1.45, "in_the_perfect_crystal": 1.84}]}}}, "second_code": {"method": "Our DFT code repeated the stable states in r²SCAN+rVV10 as single points on VASP's structures and spins, with its own PAW files and its own energies of the elements. It then searched each for a lower electronic state, with the spin free and the atoms held. The structures, the band edges, any change in a larger supercell and any hydrogen-like estimate are taken from the first calculation, so those aren't checked.", "levels_above_valence_band": {"(+2/0)": {"VASP_eV": 0.46, "dft_eV": 0.5, "difference_as_percent_of_the_gap": 2.3}, "(0/−1)": {"VASP_eV": 0.96, "dft_eV": 1.0, "difference_as_percent_of_the_gap": 2.3}, "(−1/−2)": {"VASP_eV": 1.03, "dft_eV": 1.03, "difference_as_percent_of_the_gap": 0.1}}, "formation_energy_from_the_elements_in_mid_gap": {"VASP_eV": 3.29, "dft_eV": 3.34, "difference_as_percent": 1.5}, "search_by_charge": {"+2": "It found no state more than 0.05 eV lower.", "0": "It found no state more than 0.05 eV lower.", "−1": "It found no state more than 0.05 eV lower.", "−2": "It found no state more than 0.05 eV lower."}}, "g0w0": {"method": "Our DFT code ran G₀W₀ from r²SCAN, without spin–orbit coupling, on the host's own cell, with a k-mesh of 4×4×4, and on the defect's closed shells, with the supercell's 54 sites and one k-point. A closed shell's quasiparticle gives the level with the atoms held, and our own code corrects that for the cell's size, taking its charge as a point. VASP's energy of the relaxation that follows is added where an electron leaves, and subtracted where one arrives. A level that takes several electrons at once is the mean of its steps. These levels weren't converged in the cell's size or checked against measurements, and a d or f level can depend strongly on the functional from which G₀W₀ starts.", "host's_gap_eV": 1.95, "levels": {"(0/−1)": {"r²SCAN+rVV10's_level_as_percent_of_HSE06's_gap": 55, "G₀W₀'s_level_above_its_valence_band_eV": 1.09, "as_percent_of_its_gap": 56, "steps": [{"from_charge": 0, "to_charge": -1, "G₀W₀'s_level_with_the_atoms_held_eV": 1.73, "r²SCAN+rVV10's_relaxation_energy_eV": 0.42, "change_in_a_larger_supercell_eV": -0.21}]}, "(−1/−2)": {"r²SCAN+rVV10's_level_as_percent_of_HSE06's_gap": 59, "G₀W₀'s_level_above_its_valence_band_eV": 1.05, "as_percent_of_its_gap": 54, "steps": [{"from_charge": -2, "to_charge": -1, "G₀W₀'s_level_with_the_atoms_held_eV": 0.61, "r²SCAN+rVV10's_relaxation_energy_eV": 0.31, "doubt": "Relaxed from its copy nearest the initial structure, the final state lies 0.12 eV higher in this supercell, so the relaxation energy is unsure by at least that difference.", "change_in_a_larger_supercell_eV": 0.14}]}}}}, "HSE06": {"method": {"name": "HSE06 supercell at one k-point, with the atoms relaxed from where r²SCAN+rVV10 left them after a search in PBEsol, and corrected for its size, with r²SCAN+rVV10's changes of energy in a larger supercell of 128 atoms at four k-points", "program": "Our DFT code, after the semilocal runs in VASP 6.6.1, with our own scripts for the search, the relaxations and the size correction", "known_error": "As it's run here, against 18 measured levels of s and p elements on a site (13 in Si or Ge), this method was 0.08 eV off on average, or 9% of the gap (36% at worst), and mostly too high, where guessing mid-gap is 32% off. That passed our mark. The tests of the method as it's run here weren't blind: the calculation, and our rules for which values count, were refined after results on those cases had been seen, though nothing was fitted to them."}, "values": {"host_band_gap_eV": 1.76, "stable_charges": [2, 0, -2], "further_charges_may_be_stable": true, "transition_levels": [{"charges": "+2/0", "above_valence_band_eV": 0.49, "below_conduction_band_eV": 1.27}, {"charges": "0/-2", "above_valence_band_eV": 0.96, "below_conduction_band_eV": 0.79}]}}, "DD-RSH-CAM": {"method": {"name": "DD-RSH-CAM supercell at one k-point, with the atoms relaxed from where r²SCAN+rVV10 left them after a search in PBEsol, and corrected for its size, with r²SCAN+rVV10's changes of energy in a larger supercell of 128 atoms at four k-points", "program": "Our DFT code, after the semilocal runs in VASP 6.6.1, with our own scripts for the search, the relaxations and the size correction", "known_error": "As it's run here, against 16 measured levels of s and p elements on a site (13 in Si or Ge), this method was 0.10 eV off on average, or 10% of the gap (42% at worst), and mostly too high, where guessing mid-gap is 31% off. That passed our mark. It gave no value for 2 more. The tests of the method as it's run here weren't blind: the calculation, and our rules for which values count, were refined after results on those cases had been seen, though nothing was fitted to them."}, "values": {"host_band_gap_eV": 1.79, "stable_charges": [2, 0, -2], "further_charges_may_be_stable": true, "transition_levels": [{"charges": "+2/0", "above_valence_band_eV": 0.47, "below_conduction_band_eV": 1.32}, {"charges": "0/-2", "above_valence_band_eV": 0.98, "below_conduction_band_eV": 0.81}]}}}, "formation_energy_from_the_elements_in_mid_gap": {"about": "The guest comes from its element at 0 K, and any atom that it replaces returns to its own, so no compound limits their chemical potentials. The Fermi level is in the middle of HSE06's gap, and each method has its own lowest charge there. The elements have r²SCAN's structures and magnetic orders in each method, but for weak moments and moves worth under 0.05 eV, and any change that r²SCAN found in a larger supercell is added in each. Unless it's noted otherwise, the r²SCAN and rev-vdW-DF2 values are VASP's, shifted by our DFT code's difference from it on single points in r²SCAN. The HSE06 value comes from the same code and supercells as its levels, with no dispersion forces. The rev-vdW-DF2 value comes from single points in VASP on r²SCAN's structures and spins, at each charge within 0.5 eV of the lowest in r²SCAN. HSE06's and rev-vdW-DF2's formation energies haven't been checked against measurements. The charge in mid-gap is 0 in r²SCAN+rVV10, 0 in HSE06, −1 in rev-vdW-DF2.", "r²SCAN+rVV10": {"program": "VASP, shifted towards our DFT code", "charge": 0, "energy_eV": 3.34}, "HSE06": {"program": "our DFT code", "charge": 0, "energy_eV": 3.4, "by_charge_with_fermi_level_at_valence_band_top_eV": {"+2": 2.42, "0": 3.4, "−2": 5.33}}, "rev-vdW-DF2": {"program": "VASP, shifted towards our DFT code", "charge": -1, "energy_eV": 2.71}, "agreement": {"on_the_sign": "they agree", "spread_eV": 0.69, "spread_as_percent_of_the_mean_size": 22}}, "explaining_quantities": {"about": "These are for the first supercell, and the charges that came out stable, except those whose energy is only an estimate. Each functional relaxes from the last one's structure, and stops once it's predicted to gain under 8 meV more (16 in r²SCAN, after its first step), so distances may be a few hundredths of an Å off its own minimum, or still the last one's. One k-point can split bonds that should be equal, by as much as 6% for a soft centre in a narrow gap, and so a splitting of that size doesn't show a real distortion. A guest's move off its site may be false too. Orbitals are Kohn–Sham ones at the supercell's one k-point, which misses the band edges, and count from that functional's own valence-band top with no correction for the cell's charge, so they aren't transition levels. The nearest atoms needn't all be bonded.", "host_band_edges_on_r²SCAN+rVV10's_structure_with_the_mean_potentials_aligned": {"r²SCAN+rVV10": {"valence_band_top_eV": 0.0, "conduction_band_bottom_eV": 1.42}, "HSE06": {"valence_band_top_eV": -0.26, "conduction_band_bottom_eV": 1.49}}, "host_static_permittivity_in_r²SCAN_principal_values": [11.5, 11.5, 11.5], "r²SCAN+rVV10": {"moments_and_shares": "within VASP's atomic spheres", "nearest_atoms_of_the_replaced_atom_Å": {"Al": [2.67, 2.67, 2.67, 2.67]}, "by_charge": {"+2": {"nearest_atoms_Å": {"Al": [1.61, 3.46, 3.57, 3.58]}, "guest_off_its_site_Å": 0.89, "largest_move_of_a_host_atom_Å": 0.51, "the_cell's_moment_μB": 0, "highest_filled_orbital": {"eV": -0.25, "percent_on_the_guest": 0}, "lowest_empty_orbital": {"eV": 1.07, "percent_on_the_guest": 5}}, "0": {"nearest_atoms_Å": {"Al": [1.59, 3.03], "Sb": [3.43]}, "guest_off_its_site_Å": 1.17, "largest_move_of_a_host_atom_Å": 0.76, "the_cell's_moment_μB": 0, "highest_filled_orbital": {"eV": -0.13, "percent_on_the_guest": 0}, "lowest_empty_orbital": {"eV": 1.21, "percent_on_the_guest": 1}}, "-1": {"nearest_atoms_Å": {"Al": [1.65, 2.01, 3.22, 3.23]}, "guest_off_its_site_Å": 1.29, "largest_move_of_a_host_atom_Å": 1.23, "the_cell's_moment_μB": 1, "moment_on_the_guest_μB": 0.0, "highest_filled_orbital": {"eV": 0.26, "percent_on_the_guest": 1}, "lowest_empty_orbital": {"eV": 0.8, "percent_on_the_guest": 1}}, "-2": {"nearest_atoms_Å": {"Al": [1.68, 1.79, 3.34], "Sb": [3.35]}, "guest_off_its_site_Å": 1.34, "largest_move_of_a_host_atom_Å": 1.93, "the_cell's_moment_μB": 0, "highest_filled_orbital": {"eV": 0.04, "percent_on_the_guest": 0}, "lowest_empty_orbital": {"eV": 1.44, "percent_on_the_guest": 1}}}}, "HSE06": {"moments_and_shares": "Hirshfeld's and Voronoi's, in our DFT code", "nearest_atoms_of_the_replaced_atom_Å": {"Al": [2.67, 2.67, 2.67, 2.67]}, "by_charge": {"+2": {"nearest_atoms_Å": {"Al": [1.63, 3.53], "Sb": [3.6, 3.6]}, "guest_off_its_site_Å": 0.9, "largest_move_of_a_host_atom_Å": 0.56, "the_cell's_moment_μB": 0, "highest_filled_orbital": {"eV": -0.3, "percent_on_the_guest": 0}, "lowest_empty_orbital": {"eV": 1.53, "percent_on_the_guest": 7}}, "0": {"nearest_atoms_Å": {"Al": [1.61, 2.68, 3.02], "Sb": [3.45]}, "guest_off_its_site_Å": 1.15, "largest_move_of_a_host_atom_Å": 0.74, "the_cell's_moment_μB": 0, "highest_filled_orbital": {"eV": -0.16, "percent_on_the_guest": 1}, "lowest_empty_orbital": {"eV": 1.57, "percent_on_the_guest": 5}}, "-2": {"nearest_atoms_Å": {"Al": [1.68, 1.8, 3.36], "Sb": [3.34]}, "guest_off_its_site_Å": 1.35, "largest_move_of_a_host_atom_Å": 1.97, "the_cell's_moment_μB": 0, "highest_filled_orbital": {"eV": -0.04, "percent_on_the_guest": 1}, "lowest_empty_orbital": {"eV": 1.74, "percent_on_the_guest": 6}}}}, "DD-RSH-CAM": {"moments_and_shares": "Hirshfeld's and Voronoi's, in our DFT code", "nearest_atoms_of_the_replaced_atom_Å": {"Al": [2.67, 2.67, 2.67, 2.67]}, "by_charge": {"+2": {"nearest_atoms_Å": {"Al": [1.62, 3.51], "Sb": [3.61, 3.61]}, "guest_off_its_site_Å": 0.89, "largest_move_of_a_host_atom_Å": 0.55, "the_cell's_moment_μB": 0, "highest_filled_orbital": {"eV": -0.3, "percent_on_the_guest": 0}, "lowest_empty_orbital": {"eV": 1.56, "percent_on_the_guest": 8}}, "0": {"nearest_atoms_Å": {"Al": [1.61, 3.0], "Sb": [3.46]}, "guest_off_its_site_Å": 1.14, "largest_move_of_a_host_atom_Å": 0.75, "the_cell's_moment_μB": 0, "highest_filled_orbital": {"eV": -0.16, "percent_on_the_guest": 1}, "lowest_empty_orbital": {"eV": 1.6, "percent_on_the_guest": 5}}, "-2": {"nearest_atoms_Å": {"Al": [1.68, 1.79, 3.36], "Sb": [3.35]}, "guest_off_its_site_Å": 1.34, "largest_move_of_a_host_atom_Å": 1.97, "the_cell's_moment_μB": 0, "highest_filled_orbital": {"eV": -0.02, "percent_on_the_guest": 1}, "lowest_empty_orbital": {"eV": 1.8, "percent_on_the_guest": 6}}}}}, "structure": {"host": {"relaxed_in": "r²SCAN+rVV10", "relaxed_by": "our DFT code", "cell": {"a": 6.158}, "sites": [["Al", "4a", 0, 0, 0], ["Sb", "4c", 0.25, 0.25, 0.25]], "starting_structure": "a measured one from the Crystallography Open Database"}, "defect_in_r²SCAN+rVV10": {"supercell_vectors_Å": [[9.237, 0.0, -9.237], [0.0, 9.237, -9.237], [9.237, 9.237, 0.0]], "the_16_nearest_atoms_from_the_guest_by_charge_Å": {"+2": [["Al", 0.94, 0.91, -0.93], ["Al", -2.27, 1.27, 2.29], ["Al", 1.34, -2.35, 2.33], ["Al", -2.33, -2.37, -1.34], ["Sb", -0.47, 2.51, -2.54], ["Sb", 2.55, 2.51, 0.48], ["Sb", 2.55, -0.53, -2.53], ["Sb", -3.58, 2.56, 0.43], ["Sb", -0.42, 2.56, 3.6], ["Sb", -3.58, -0.46, -2.6], ["Sb", 2.61, -0.46, 3.6], ["Sb", -0.43, -3.64, -2.59], ["Sb", 2.6, -3.64, 0.44], ["Al", -2.0, 4.11, -1.07], ["Al", 1.08, 4.1, 2.02], ["Al", -1.99, 1.03, -4.14]], "0": [["Al", -0.78, -1.03, -0.92], ["Al", -0.16, 1.48, 2.2], ["Al", 1.96, -0.58, 2.24], ["Sb", -2.33, 0.45, -2.47], ["Sb", -2.26, -2.61, 0.66], ["Al", 2.61, 2.23, -1.12], ["Sb", 0.78, -2.61, -2.41], ["Sb", -2.03, 3.3, 0.82], ["Al", -3.72, 2.0, -0.81], ["Sb", -2.16, 0.4, 3.74], ["Sb", 0.77, 3.55, -2.46], ["Sb", 3.71, -2.42, 0.8], ["Al", -0.76, 1.96, -3.98], ["Al", -3.79, -1.1, 2.24], ["Sb", 0.78, -2.54, 3.76], ["Sb", 3.95, 0.41, -2.46]], "-1": [["Al", 0.62, -1.12, 1.04], ["Al", -0.43, 1.29, -1.48], ["Al", -2.43, 1.98, 0.72], ["Al", -2.37, -0.8, -2.05], ["Sb", 2.07, 0.41, 2.63], ["Sb", 2.04, -2.74, -0.52], ["Sb", 1.74, 3.26, -0.6], ["Sb", -1.04, -2.66, 2.53], ["Sb", 1.76, 0.39, -3.42], ["Al", 3.47, 1.98, 0.98], ["Al", 3.49, -1.14, -2.09], ["Sb", -1.1, 3.47, 2.54], ["Al", 0.44, 1.94, 4.09], ["Sb", -1.1, -2.65, -3.6], ["Al", 0.44, -4.21, -2.07], ["Sb", -4.09, 0.48, 2.45]], "-2": [["Al", -1.11, 0.53, 1.15], ["Al", 1.03, -1.06, -1.0], ["Al", -0.92, -2.53, -1.98], ["Sb", -2.69, 1.94, -0.42], ["Al", 2.01, -2.52, 0.95], ["Sb", 0.47, 1.94, 2.73], ["Sb", 0.55, 1.69, -3.27], ["Sb", 3.29, 1.67, -0.53], ["Sb", -2.64, -1.14, 2.68], ["Al", -1.06, 3.38, -2.0], ["Al", 2.05, 3.38, 1.09], ["Sb", -2.64, -1.18, -3.53], ["Sb", 3.56, -1.18, 2.68], ["Al", -4.18, 0.33, -1.96], ["Al", 2.01, 0.34, 4.22], ["Sb", 3.29, -1.25, -3.23]]}}}, "notes": {"on all the methods": ["Charges from +2 to −4 were calculated, in a supercell of 54 atoms whose images lie 13.1 Å apart. There, at one mean-value k-point, away from Γ, VASP relaxed 121 defect structures with PBEsol, and then, with r²SCAN+rVV10, the best at each charge that the defect held. A relaxation stops, often at its first step in the second functional, once it is predicted to gain under 4 meV more in the first or 8 meV in the second (16 after its first step), and that gain is counted. One that runs out of steps may have up to 50 meV left. The size correction (after Kumagai and Oba) uses a static permittivity of 11.5. Of the structures in PBEsol, 72 began from random distortions, at charges of +2, +1, 0, −1, −2 and −3, and two of these came to no usable end. Where PBEsol left other forms near the best there, the lowest few were relaxed in r²SCAN+rVV10 too. Last, nine in PBEsol began from the best structure of a nearby charge. That stage, with its finds carried to nearby charges, lowered the first supercell's own state by 0.21 eV at +1, 0.06 eV at 0, 0.08 eV at −2, 0.17 eV at −3 and 0.19 eV at −4. Since the first supercell's size can decide between close structures, four more of them, at charges of 0 and −1, were relaxed in r²SCAN+rVV10 in a larger one too. No clearly lower state came of that.", "Only the nearest neighbours are listed, so longer bonds may be left out.", "Every value leaves out spin–orbit coupling, which in r²SCAN+rVV10 narrows the host's gap by 0.21 eV (14%).", "The host was relaxed with its symmetry kept. On a coarser k-mesh that both codes took, VASP's gap with the supercell's PAW files differs from our DFT code's in HSE06 by +0.052 eV (+3.0%), and in DD-RSH-CAM by +0.204 eV (+11.4%). The conduction-band bottom is set by our DFT code's gap, so depths below it from VASP's cells would change by as much against VASP's own.", "DD-RSH-CAM's share of exact exchange comes from the electronic permittivity in r²SCAN, and wasn't made self-consistent. Fitted to the screening in the random-phase approximation on r²SCAN's bands, its inverse range is 1.14 Å⁻¹.", "The search can still miss a lower structure. In 91 settled defects of a random sample, twelve further random starting structures at each charge that they held lowered the least energy at some Fermi level by over 0.1 eV in 11, in r²SCAN's first supercell. The median of those falls was 0.4 eV (17% of the gap), and the largest 1.9 eV. Counting unstable charges too, 27 of 424 states fell by over 0.1 eV. This record's values include no such further random structures.", "At a charge of +1, 0, −2, −3 and −4, the stage with random starts replaced the search's earlier state, for a gain of under 0.5 eV. That earlier state may not have gone on to any larger supercell or hybrid, where it could be the lower. ", "To scale any error here, 0.1 eV is 5.7% of this crystal's gap in HSE06. The tests and other runs of ours that the methods' notes cite mostly used earlier builds of the programs."], "on r²SCAN+rVV10": ["Aligned by the mean electrostatic potential, HSE06's valence-band top lies 0.26 eV below r²SCAN+rVV10's, and its conduction-band bottom 0.07 eV above r²SCAN+rVV10's, whose gap is 1.42 eV with the supercell's settings. Unless it is said below, a deep level stays put while those edges move, so its depth changes by that edge's shift.", "With r²SCAN+rVV10, VASP also relaxed the states that are stable or nearly so in a larger supercell, of 128 atoms whose images lie 17.4 Å apart, and corrected them likewise. That changed their energies by +0.01 eV at +2, +0.18 eV at +1, +0.19 eV at 0, −0.03 eV at −1, +0.11 eV at −2 and +0.05 eV at −3. In that cell they and the perfect crystal were last relaxed with four k-points in place of one, which by itself changed their energies by up to 0.12 eV. The results include those changes, while the structures and the relaxation that follows a capture are the first cell's. Any other charge takes the change of the nearest one that was repeated. Counting from the valence-band top, the first cell alone gave (+2/0) at 0.37 eV; (0/−2) at 1.03 eV. A still larger cell might move (0/−1), (−1/−2) and the formation energy by up to as much again, either way.", "The level (+2/0) takes more than one electron at once (negative U), and there the charge +1 lies 0.17 eV higher.", "At a charge of +2, it has 1 Al at 1.61 Å, where Sb had 4 Al at 2.67 Å (of which 3 Al are now 3.46 to 3.58 Å away), and lies 0.9 Å off the site. At a charge of −1, with one unpaired electron and 46% of the atoms' spin on two Al and one Sb, it has 2 Al at 1.65 to 2.01 Å, where Sb had 4 Al at 2.67 Å (of which 2 Al are now 3.22 Å away), and lies 1.3 Å off the site, and one Al atom has moved 1.2 Å towards the defect's site. At a charge of −2, it has 2 Al at 1.68 to 1.79 Å, where Sb had 4 Al at 2.67 Å (of which 2 Al are now 3.34 to 3.36 Å away), and lies 1.3 Å off the site, and one Al atom has moved 1.9 Å towards the defect's site.", "At a charge of −4 it or the atoms near it can rearrange, but the best such structure that was found misses being stable by 0.34 eV where it comes nearest: it has 2 Al at 1.68 to 1.88 Å, where Sb had 4 Al at 2.67 Å (of which 2 Al are now 3.37 to 3.50 Å away), and lies 1.6 Å off the site, and one Al atom has moved 1.9 Å towards the defect's site.", "At a charge of −1 the defect can capture a hole from the valence-band top, which frees 0.96 eV. The atoms then move, by 7.6 amu^½ Å in mass-weighted distance, and give 0.50 eV to phonons, so the emission peaks at 0.46 eV. By the forces that set off that motion, the phonons' mean energy is 22 meV, and so the Huang–Rhys factor is 23. That makes the band 0.25 eV wide at half its height in the cold, and 0.39 eV at 300 K. The two states' parabolas cross 0.10 eV up, which is the classical barrier to capture without light. Any error in HSE06's gap passes into these energies. The two charges' structures weren't found in matching places and orientations, and copies that are alike in the crystal can differ in energy in this supercell at its one k-point. So the final state was relaxed again from its copy nearest the initial structure, and ended 0.06 eV higher. The forces lead towards that copy, so the relaxation and distance above are to it. Stiff modes rule the phonons' mean energy, so the Huang–Rhys factor is a lower bound. In our tests of an earlier version of this method in GaN, emission peaks were 0.15 to 0.9 eV too low, or 4 to 26% of its gap.", "H₂ is taken as no richer than at 1000 K and 1 bar, and all else is at 0 K.", "The size correction reaches 2.8 eV in the first supercell, so the energy at a charge of −3 and −4 is less sure. The charge −1 is stable by only 0.03 eV, which is within this method's error, so it may not be stable at all.", "The chemical potentials rest on energies at 0 K in r²SCAN+rVV10, by our DFT code, of the elements, the host and any competing phases, each relaxed within its symmetry and searched for lower magnetic states in small cells. Those phases were picked from lists of known and predicted crystals by earlier calculations and learned potentials' estimates, so one may have been missed. Unmeasured cells that seem to be only the host with a little of the guest weren't counted."], "on HSE06": ["Our DFT code then relaxed the perfect cell and seven of the defect's structures in HSE06, on the same lattice but without dispersion forces. The perfect cell's atoms hardly moved. The valence-band top is the perfect cell's highest level, moved by HSE06's step from its k-point to the true top, and the gap of 1.8 eV is HSE06's by our DFT code.", "At each structure's end our DFT code searched for a lower electronic state, with the net spin free. The atoms were held in that search, so it can miss a state that is lower only once they have moved. For the states that count it found none more than 0.03 eV lower.", "With r²SCAN+rVV10, VASP also relaxed the states that are stable or nearly so in a larger supercell, of 128 atoms whose images lie 17.4 Å apart, and corrected them likewise. That changed their energies by +0.01 eV at +2, +0.18 eV at +1, +0.19 eV at 0, −0.03 eV at −1, +0.11 eV at −2 and +0.05 eV at −3. In that cell they and the perfect crystal were last relaxed with four k-points in place of one, which by itself changed their energies by up to 0.12 eV. HSE06 wasn't run in that cell, and its energies at those charges are given the same changes. A still larger cell might move a level by up to as much again, either way. Any other charge takes the change of the nearest one that was repeated.", "As the Fermi level rises through the gap, the defect's charge goes from +2 to 0, then −2. (+2/0) lies 0.49 eV above the valence-band top and 1.27 eV below the conduction-band bottom. It takes more than one electron at once (negative U), and there the charge +1 lies 0.22 eV higher. (0/−2) lies 0.96 eV above the valence-band top and 0.79 eV below the conduction-band bottom. It takes more than one electron at once, but there the charge −1 lies 0.07 eV higher, so near that a negative U isn't shown.", "Counting from the valence-band top, the study from r²SCAN+rVV10's energies, in the same gap, has (+2/0) at 0.46 eV; (0/−1) at 0.96 eV; (−1/−2) at 1.03 eV.", "At a charge of +2, it has 1 Al at 1.63 Å, where Sb had 4 Al at 2.67 Å (of which 3 Al are now 3.53 to 3.64 Å away), and lies 0.9 Å off the site. At a charge of 0, it has 2 Al at 1.61 to 2.68 Å, where Sb had 4 Al at 2.67 Å (of which 2 Al are now 3.02 to 3.64 Å away), and lies 1.2 Å off the site, and 2 Al atoms have moved 0.6 to 0.7 Å towards the defect's site. At a charge of −2, it has 2 Al at 1.68 to 1.80 Å, where Sb had 4 Al at 2.67 Å (of which 2 Al are now 3.36 to 3.39 Å away), and lies 1.3 Å off the site, and one Al atom has moved 2.0 Å towards the defect's site.", "At a charge of −4 it can rearrange, but the best such structure that was found misses being stable by 0.30 eV where it comes nearest: it has 2 Al at 1.65 to 1.89 Å, where Sb had 4 Al at 2.67 Å (of which 2 Al are now 3.37 to 3.48 Å away), and lies 1.6 Å off the site, and one Al atom has moved 1.9 Å towards the defect's site.", "The defect's own relaxation in HSE06 gained 0.02 eV at +2, 0.01 eV at +1, 0.01 eV at 0, 0.01 eV at −1, 0.02 eV at −2, 0.02 eV at −3 and 0.01 eV at −4.", "The following capture's numbers are only for information, and aren't settled, since one of its two states isn't counted as stable. At a charge of −2 the defect can capture a hole from the valence-band top, which frees 0.90 eV. Its luminescence isn't settled, since in one parabola the forces would account for under half of the relaxation within the cell (as where a bond forms or breaks, or more rarely where one k-point sets the two states' unlike orientations apart in energy), so these numbers are only for information. The atoms then move, by 5.2 amu^½ Å in mass-weighted distance, and give 0.41 eV to phonons, so the emission peaks at 0.49 eV. By the forces that set off that motion, the phonons' mean energy is 18 meV, and so the Huang–Rhys factor is 22. That makes the band 0.20 eV wide at half its height in the cold, and 0.35 eV at 300 K. The two states' parabolas cross 0.15 eV up, which is the classical barrier to capture without light. Any error in HSE06's gap passes into these energies. The two charges' structures weren't found in matching places and orientations, and copies that are alike in the crystal can differ in energy in this supercell at its one k-point. So the final state was relaxed again from its copy nearest the initial structure, and ended 0.14 eV higher. The relaxation above is to the state as first found, and is unsure by at least that difference, which is 34% of it. This capture is at the level (−1/−2), 0.90 eV above the valence-band top and 0.86 eV below the conduction-band bottom. That isn't among the levels above, since the state at a charge of −1 misses being stable by 0.07 eV where it comes nearest. In that state, with one unpaired electron and 52% of the atoms' spin on three Al, it has 2 Al at 1.68 to 2.03 Å, where Sb had 4 Al at 2.67 Å (of which 2 Al are now 3.23 Å away), and lies 1.3 Å off the site, and one Al atom has moved 1.2 Å towards the defect's site."], "on DD-RSH-CAM": ["Our DFT code then relaxed the perfect cell and seven of the defect's structures in DD-RSH-CAM, on the same lattice but without dispersion forces. The perfect cell's atoms hardly moved. The valence-band top is the perfect cell's highest level, moved by DD-RSH-CAM's step from its k-point to the true top, and the gap of 1.8 eV is DD-RSH-CAM's by our DFT code. DD-RSH-CAM's share of exact exchange falls from 100% at short range to 10% at long range, which is the inverse of the crystal's electronic permittivity, and is half way between at 0.4 Å.", "At each structure's end our DFT code searched for a lower electronic state, with the net spin free. The atoms were held in that search, so it can miss a state that is lower only once they have moved. For the states that count it found none more than 0.03 eV lower.", "With r²SCAN+rVV10, VASP also relaxed the states that are stable or nearly so in a larger supercell, of 128 atoms whose images lie 17.4 Å apart, and corrected them likewise. That changed their energies by +0.01 eV at +2, +0.18 eV at +1, +0.19 eV at 0, −0.03 eV at −1, +0.11 eV at −2 and +0.05 eV at −3. In that cell they and the perfect crystal were last relaxed with four k-points in place of one, which by itself changed their energies by up to 0.12 eV. DD-RSH-CAM wasn't run in that cell, and its energies at those charges are given the same changes. A still larger cell might move a level by up to as much again, either way. Any other charge takes the change of the nearest one that was repeated.", "As the Fermi level rises through the gap, the defect's charge goes from +2 to 0, then −2. (+2/0) lies 0.47 eV above the valence-band top and 1.32 eV below the conduction-band bottom. It takes more than one electron at once (negative U), and there the charge +1 lies 0.22 eV higher. (0/−2) lies 0.98 eV above the valence-band top and 0.81 eV below the conduction-band bottom. It takes more than one electron at once, but there the charge −1 lies 0.04 eV higher, so near that a negative U isn't shown.", "Counting from the valence-band top, the study from r²SCAN+rVV10's energies, in HSE06's gap of 1.8 eV, has (+2/0) at 0.46 eV; (0/−1) at 0.96 eV; (−1/−2) at 1.03 eV. That puts (+2/0) 1.30 eV, (0/−1) 0.80 eV and (−1/−2) 0.73 eV below HSE06's conduction-band bottom.", "At a charge of +2, it has 1 Al at 1.62 Å, where Sb had 4 Al at 2.67 Å (of which 3 Al are now 3.51 to 3.62 Å away), and lies 0.9 Å off the site. At a charge of −2, it has 2 Al at 1.68 to 1.79 Å, where Sb had 4 Al at 2.67 Å (of which 2 Al are now 3.36 to 3.39 Å away), and lies 1.3 Å off the site, and one Al atom has moved 2.0 Å towards the defect's site.", "At a charge of −4 it can rearrange, but the best such structure that was found misses being stable by 0.22 eV where it comes nearest: it has 2 Al at 1.65 to 1.87 Å, where Sb had 4 Al at 2.67 Å (of which 2 Al are now 3.35 to 3.47 Å away), and lies 1.6 Å off the site, and one Al atom has moved 1.9 Å towards the defect's site.", "The defect's own relaxation in DD-RSH-CAM gained 0.01 eV at +2, 0.01 eV at +1, 0.01 eV at 0, 0.01 eV at −1, 0.02 eV at −2, 0.01 eV at −3 and 0.00 eV at −4.", "The following capture's numbers are only for information, and aren't settled, since one of its two states isn't counted as stable. At a charge of −2 the defect can capture a hole from the valence-band top, which frees 0.94 eV. Its luminescence isn't settled, since in one parabola the forces would account for under half of the relaxation within the cell (as where a bond forms or breaks, or more rarely where one k-point sets the two states' unlike orientations apart in energy), so these numbers are only for information. The atoms then move, by 5.2 amu^½ Å in mass-weighted distance, and give 0.37 eV to phonons, so the emission peaks at 0.57 eV. By the forces that set off that motion, the phonons' mean energy is 16 meV, and so the Huang–Rhys factor is 24. That makes the band 0.18 eV wide at half its height in the cold, and 0.33 eV at 300 K. The two states' parabolas cross 0.22 eV up, which is the classical barrier to capture without light. Any error in DD-RSH-CAM's gap passes into these energies. The two charges' structures weren't found in matching places and orientations, and copies that are alike in the crystal can differ in energy in this supercell at its one k-point. So the final state was relaxed again from its copy nearest the initial structure, and ended 0.14 eV higher. The relaxation above is to the state as first found, and is unsure by at least that difference, which is 38% of it. This capture is at the level (−1/−2), 0.94 eV above the valence-band top and 0.85 eV below the conduction-band bottom. That isn't among the levels above, since the state at a charge of −1 misses being stable by 0.04 eV where it comes nearest. In that state, with one unpaired electron and 50% of the atoms' spin on three Al, it has 2 Al at 1.67 to 2.01 Å, where Sb had 4 Al at 2.67 Å (of which 2 Al are now 3.21 Å away), and lies 1.3 Å off the site, and one Al atom has moved 1.2 Å towards the defect's site."]}, "run_times": ["HSE06 single point, with a search for lower states, in our DFT code, 2 runs (54 atoms): 14 to 16 s each on one H200.", "HSE06 relaxation, with a search for lower states, in our DFT code, 8 runs (54 atoms): 13 to 29 s each on one H200.", "HSE06 band edges of the host in our DFT code (2 atoms): 29 s on 16 vCPUs (Intel Xeon).", "DD-RSH-CAM single point, with a search for lower states, in our DFT code, 2 runs (54 atoms): 17 to 26 s each on one H200.", "DD-RSH-CAM relaxation, with a search for lower states, in our DFT code, 8 runs (54 atoms): 11 to 31 s each on one H200.", "DD-RSH-CAM band edges of the host in our DFT code (2 atoms): 36 s on 16 vCPUs (Intel Xeon).", "HSE06 relaxation, with a search for lower states, in our DFT code (54 atoms): 1,423 s on 8 vCPUs (Intel Xeon).", "DD-RSH-CAM relaxation, with a search for lower states, in our DFT code (54 atoms): 2,359 s on 8 vCPUs (Intel Xeon).", "HSE06 single point of a reference in our DFT code, 2 runs (2 atoms): 5 to 39 s each on 8 vCPUs (AMD EPYC).", "r²SCAN+rVV10 single point, with a search for lower states, in our DFT code, 5 runs (54 atoms): 42 to 113 s each on 8 vCPUs (AMD EPYC, Intel Xeon).", "r²SCAN+rVV10 single point of a reference in our DFT code, 2 runs (2 atoms): 4 s each on 8 vCPUs (AMD EPYC).", "G₀W₀ of the host in our DFT code (2 atoms): 8 s on 16 vCPUs (AMD EPYC).", "G₀W₀ of a doped supercell in our DFT code, 2 runs (54 atoms): 124 to 135 s each on 16 vCPUs (Intel Xeon)."]}